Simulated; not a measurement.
{"formula": "Rb2GaB5O10·4H2O", "space_group": "C222_1", "property": "orbital make-up of the electronic states", "method": {"name": "r²SCAN, with Löwdin's projections of the states", "program": "our DFT code", "known_error": "In our tests on 61 crystals, our DFT code and VASP agreed within 0.05 eV on a centre and 1 point on a share nine times in ten, but another choice of orbitals often changes a share by 10 to 60% of itself, and typically moves a centre by 0.1 eV, or by 0.3 for an early metal's d and 0.7 for a metal's p."}, "notes": ["Our DFT code projects the states on free atoms' orbitals, made orthogonal by Löwdin's method, and our own script averages over energy, so counts and shares are approximate.", "A shell's centre is the mean energy of the middle 80% of its filled states, over all its element's atoms, and its marks are the means around their 10% and 90% points. Its count includes its share of the bonds, so a formally empty shell has one too.", "What a shell has below the lowest energy that is counted, as in the 2s bands of N, O and F, is left out, so its count can be short.", "Energies are from the valence-band top, and states are counted down to −12 eV, or −17 for Rb 4p and Ga 4s. A shell may have gaps between its marks, so its centre is a mean and needn't be a level. Weight in a distant band can pull a mark far out, and the centre too.", "The shares of the highest filled and the lowest empty state are means over any states that are degenerate with them. Those within 0.3 eV can differ, since a flatter band nearby can outweigh that state.", "These states are calculated without spin–orbit coupling, which would split Rb 4p.", "The remaining notes are on the crystal's structure and ground state.", "The gap in r²SCAN is typically 20 to 30% too narrow, by our tests."], "caution": "Some of these results are doubtful; see the notes after them.", "values": {"filled_shells": {"Rb 4p": {"electrons_per_atom": 6.0, "centre_eV": -7.72, "lower_mark_eV": -7.9, "upper_mark_eV": -7.3}, "Ga 4s": {"electrons_per_atom": 0.5, "centre_eV": -6.11, "lower_mark_eV": -7.8, "upper_mark_eV": -3.0}, "Ga 4p": {"electrons_per_atom": 0.8, "centre_eV": -3.59, "lower_mark_eV": -6.2, "upper_mark_eV": -1.2}, "H 1s": {"electrons_per_atom": 0.4, "centre_eV": -5.83, "lower_mark_eV": -6.7, "upper_mark_eV": -3.1}, "B 2p": {"electrons_per_atom": 1.1, "centre_eV": -4.37, "lower_mark_eV": -6.9, "upper_mark_eV": -1.9}, "O 2p": {"electrons_per_atom": 5.0, "centre_eV": -2.56, "lower_mark_eV": -6.6, "upper_mark_eV": -0.4}}, "shares_within_0.3_eV_of_the_valence_band_top_percent": {"O 2p": 97, "the rest": 2}, "shares_within_0.3_eV_of_the_conduction_band_bottom_percent": {"H 1s": 12, "Ga 4s": 6, "O 2p": 4, "B 2p": 1, "the rest": 76}, "shares_of_the_highest_filled_state_percent": {"O 2p": 98, "B 2p": 1, "the rest": 1}, "shares_of_the_lowest_empty_state_percent": {"H 1s": 11, "Ga 4s": 6, "O 2p": 2, "B 2p": 1, "the rest": 80}}, "structure": {"cell": {"a": 9.388, "b": 10.6, "c": 13.898}, "sites": [["Rb", "8c", 0.1487, 0.2364, 0.3444], ["Ga", "4a", 0.6292, 0, 0], ["H", "8c", 0.0653, 0.5009, 0.2162], ["H", "8c", 0.1185, 0.0177, 0.2062], ["H", "8c", 0.1607, 0.066, 0.1067], ["H", "8c", 0.1743, 0.4309, 0.4956], ["B", "4b", 0, 0.7973, 0.25], ["B", "8c", 0.0234, 0.2819, 0.5818], ["B", "8c", 0.1743, 0.1097, 0.6318], ["O", "4a", 0.2571, 0, 0], ["O", "4b", 0, 0.4458, 0.25], ["O", "8c", 0.0077, 0.3641, 0.9901], ["O", "8c", 0.0425, 0.2821, 0.8313], ["O", "8c", 0.1214, 0.121, 0.7232], ["O", "8c", 0.1149, 0.0934, 0.1658], ["O", "8c", 0.1302, 0.1942, 0.5611], ["O", "8c", 0.2311, 0.4827, 0.1112]], "relaxed_in": "r²SCAN", "starting_structure": "a calculated one from the Materials Project"}, "ground_state": {"method": "r²SCAN", "program": "our DFT code", "energy_above_hull_meV_per_atom": 13, "magnetic_order": "none"}, "notes_on_the_results": {"notes": ["The highest energy at which Rb 4p holds most of the states is −7.57 eV, with no empty range between that and the next filled states.", "The rest of the states lies in shells that aren't named, such as most elements' outer s, or in no orbital, as between the atoms. At the conduction-band bottom it is so large that the named shells are a poor description. Most metals' empty p shells aren't projected on, so their neighbours' counts and shares take in part of that weight."]}, "run_times": {"this_property": ["Our DFT code, r²SCAN single point with density of states (60 atoms, 48 k-points, 256-point k-mesh for the density of states): 3.2 min on 16 vCPUs (AMD EPYC)."]}}